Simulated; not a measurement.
{"formula": "NiAu5Zn4", "space_group": "P4/mmm", "property": "Bader charges", "method": {"name": "r²SCAN, with Bader's analysis of the density", "program": "our DFT code", "known_error": "In our tests on over 100 crystals, our DFT code's and VASP's mean charges of an element differed by 0.01 e in the median, and by about 0.3 e at most, in perchlorates, where our DFT code's match a calculation with all the electrons."}, "notes": ["Sites are numbered by element in the order of the structure's list, and are given only where an element's atoms differ by 0.05 e or more.", "A Bader charge is not an oxidation state: in a salt it's usually smaller, and in an alloy it also counts how the atoms share the space.", "Our own script averages the atoms' charges, and gives any maximum of the density on a bond between two like atoms of a non-metal or metalloid to those atoms.", "Electrons between the atoms, as in an electride, count as an atom's unless the density has a maximum there.", "The values leave out spin–orbit coupling."], "structure": {"cell": {"a": 3.089, "c": 15.963}, "sites": [["Ni", "1a", 0, 0, 0], ["Au", "1d", 0.5, 0.5, 0.5], ["Au", "2h", 0.5, 0.5, 0.094], ["Au", "2h", 0.5, 0.5, 0.2956], ["Zn", "2g", 0, 0, 0.1909], ["Zn", "2g", 0, 0, 0.398]], "relaxed_in": "r²SCAN", "starting_structure": "a calculated one from the Alexandria database"}, "values": {"mean_charges_e": {"Ni": 0.31, "Au": -0.57, "Zn": 0.63}, "charges_of_unlike_sites_e": {"Au1": -0.63, "Au2": -0.5, "Au3": -0.61}, "mean_basin_volumes_Å3": {"Ni": 10.9, "Au": 19.4, "Zn": 11.2}}, "ground_state": {"method": "r²SCAN", "program": "our DFT code", "energy_above_hull_meV_per_atom": 47, "magnetic_order": "none"}, "run_times": {"this_property": ["Our DFT code, r²SCAN single point with Bader charges (10 atoms, 576 k-points): 41 s on 4 vCPUs (AMD EPYC)."]}}